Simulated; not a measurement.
{"formula": "CsLiSO4", "space_group": "Pnma", "property": "the elastic constants, and the bulk, shear and Young's moduli", "method": {"name": "small strains, starting from the crystal as relaxed in r²SCAN+rVV10", "program": "our DFT code", "run_in": "r²SCAN+rVV10", "as_run": ["Our DFT code strained the relaxed crystal, in r²SCAN+rVV10."], "in_general": "The cell is strained slightly along each independent direction, its atoms are relaxed, and the elastic constants are read from the stresses, in the ground state's own method and magnetic order. The moduli are Hill's means for a dense polycrystal at 0 K. They say how a perfect crystal gives at first, and nothing of when it yields or breaks. Our DFT code, VASP or ABINIT gives the forces and stresses, and our own scripts fit the constants to them. Outside our DFT code they also relax the atoms, and they correct VASP's stress for its cutoff."}, "notes": ["Our DFT code strained the relaxed crystal, in r²SCAN+rVV10."], "caution": "Some of these results are doubtful; see the notes after them.", "values": {"bulk_modulus_in_GPa": null, "shear_modulus_in_GPa": null, "Young's_modulus_in_GPa": null}, "structure": {"cell": {"a": 8.48, "b": 5.422, "c": 9.529}, "sites": [["Cs", "4c", 0.0023, 0.25, 0.2224], ["Li", "4c", 0.3168, 0.25, 0.918], ["S", "4c", 0.2116, 0.25, 0.5791], ["O", "4c", 0.0383, 0.25, 0.5734], ["O", "4c", 0.2644, 0.25, 0.7267], ["O", "8d", 0.2256, 0.5278, 0.0077]], "relaxed_in": "r²SCAN+rVV10", "starting_structure": "a measured one from the Crystallography Open Database"}, "notes_on_the_results": {"notes": ["Stiffness: a strain of about 1% moves atoms by up to 0.25 Å, too far for the stresses to be taken as linear in it, so there are no reliable elastic constants. The crystal is very soft along that motion, or unstable. Atoms of the site O2 move furthest, one of them roughly along b, under the strain ε₁ = +1%, ε₄ = +1.5% (x along a and y in the plane of a and b).", "A linear fit to the stresses all the same gives, in GPa, C₁₁ = 29.7, C₁₂ = 17.1, C₁₃ = 26.3, C₂₂ = 74.7, C₂₃ = 32.3, C₃₃ = 82.5, C₄₄ = 13.1, C₅₅ = 17.2, C₆₆ = 12.6 (atoms relaxed under strains of about 1%, x along a and y in the plane of a and b). Hill's mean of those gives a bulk modulus of 32.5 GPa and a shear modulus of 15.0 GPa. These numbers may be far off, and don't count as results."]}, "run_times": {"this_calculation": ["Our DFT code, r²SCAN+rVV10 relaxation in a fixed cell for the elastic constants, 6 runs (28 atoms, 54 k-points): from 62 s (7 steps) to 4.9 min (16 steps) on 16 vCPUs, summing to 14 min."]}}